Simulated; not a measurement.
{"series": "on Si(100)-(2×1), with one H on each dimer atom: M(NMe₂)₄ swaps NMe₂ for the hydrogen of Si–H", "what_changes": "the central atom M", "about": "These values are gathered from the members' own records, and the series may have further members that aren't given here. A pair of members is compared in the methods that have both. The methods disagree on it if two put it in opposite orders, each by more than any stated margin, and it's otherwise too close to tell if one is within that margin. Signs are counted likewise. A percentage is null where the mean size is within the margin. Agreement between methods doesn't show that they're right.", "quantities": [{"quantity": "the barrier from the lowest earlier minimum on the surface to the saddle, in eV", "methods_and_checks": [{"for": ["Sn"], "about": "Plane-wave PAW DFT on slabs in VASP 6.6.1, with no zero-point terms. A learned potential proposed the structures, r²SCAN+rVV10 converged them, and any other method is a single point on those. This sort of step hasn't been checked against measurements. Where 17 of our saddles' energies from the gas were set against experiments, mostly for small molecules on silicon and metals, r²SCAN+rVV10 was off by 0.38 eV on average (70% of their mean size), and too low in 16. On the same structures the error was 0.30 eV (55%) in rev-vdW-DF2, 0.28 eV (51%) in RPBE. These checks, and any counts of repeated searches, are from calculations in our DFT code, another code. On our DFT code's structures for 81 cases, VASP's barriers and energies differed from that code's by a mean 0.016 eV in r²SCAN+rVV10 (1.4% of their mean size), by 0.009 eV or less in HSE06-D3(BJ) and RPBE (under 1%), and by 0.031 eV in rev-vdW-DF2 (3%). In the 38 quickest of 64 cases that were repeated whole, r²SCAN+rVV10's values differed by a median 0.013 eV (1%). But three of those searches ended with another path or site, and had values up to fourfold, or 1.5 eV, apart. RPBE has no dispersion term, so can put a state that dispersion binds, as it does a large adsorbed molecule, far too high. The methods' agreement is therefore also counted without it."}, {"for": ["Ti", "Zr"], "about": "Plane-wave PAW DFT on slabs in VASP 6.6.1, with no zero-point terms. A learned potential proposed the structures, r²SCAN+rVV10 converged them, and any other method is a single point on those. This sort of step hasn't been checked against measurements. Where 17 of our saddles' energies from the gas were set against experiments, mostly for small molecules on silicon and metals, r²SCAN+rVV10 was off by 0.38 eV on average (70% of their mean size), and too low in 16. On the same structures the error was 0.30 eV (55%) in rev-vdW-DF2, 0.28 eV (51%) in RPBE. These checks, and any counts of repeated searches, are from calculations in our DFT code, another code. On our DFT code's structures for 81 cases, VASP's barriers and energies differed from that code's by a mean 0.016 eV in r²SCAN+rVV10 (1.4% of their mean size), by 0.009 eV or less in HSE06-D3(BJ) and RPBE (under 1%), and by 0.031 eV in rev-vdW-DF2 (3%). In the 38 quickest of 64 cases that were repeated whole, r²SCAN+rVV10's values differed by a median 0.013 eV (1%). But three of those searches ended with another path or site, and had values up to fourfold, or 1.5 eV, apart. RPBE has no dispersion term, so can put a state that dispersion binds, as it does a large adsorbed molecule, far too high. The methods' agreement is therefore also counted without it. A value “on a cluster” is a hybrid's on the slab, corrected to the named method on a cluster that is cut from it, and so isn't independent of that hybrid's."}], "members": [{"member": "Sn", "note": "No path was found."}, {"member": "Ti", "r²SCAN+rVV10": 0.93, "HSE06-D3(BJ)": 0.96, "rev-vdW-DF2": 0.9, "RPBE": 1.81, "ωB97M-V on a cluster": 0.97}, {"member": "Zr", "r²SCAN+rVV10": 0.65, "HSE06-D3(BJ)": 0.68, "rev-vdW-DF2": 0.64, "RPBE": 1.35, "ωB97M-V on a cluster": 0.66}], "agreement": {"margin": 0.03, "all methods but RPBE and ωB97M-V on a cluster": {"on_each_member's_sign": {"agree": 2, "disagree": 0}, "on_each_pair's_order": {"agree": 1, "disagree": 0}}, "all methods": {"on_each_member's_sign": {"agree": 2, "disagree": 0}, "on_each_pair's_order": {"agree": 1, "disagree": 0}}, "HSE06-D3(BJ) against r²SCAN+rVV10": {"on_each_member's_sign": {"agree": 2, "disagree": 0}, "on_each_pair's_order": {"agree": 1, "disagree": 0}, "mean_difference": 0.03, "mean_absolute_difference_as_percent_of_the_mean_size": 3.8, "mean_absolute_difference_in_changes_between_members_as_percent_of_their_mean_size": 0.0}, "rev-vdW-DF2 against r²SCAN+rVV10": {"on_each_member's_sign": {"agree": 2, "disagree": 0}, "on_each_pair's_order": {"agree": 1, "disagree": 0}, "mean_difference": -0.02, "mean_absolute_difference_as_percent_of_the_mean_size": 2.5, "mean_absolute_difference_in_changes_between_members_as_percent_of_their_mean_size": 7.1}, "RPBE against r²SCAN+rVV10": {"on_each_member's_sign": {"agree": 2, "disagree": 0}, "on_each_pair's_order": {"agree": 1, "disagree": 0}, "mean_difference": 0.79, "mean_absolute_difference_as_percent_of_the_mean_size": 100.0, "mean_absolute_difference_in_changes_between_members_as_percent_of_their_mean_size": 64.3}, "ωB97M-V on a cluster against r²SCAN+rVV10": {"on_each_member's_sign": {"agree": 2, "disagree": 0}, "on_each_pair's_order": {"agree": 1, "disagree": 0}, "mean_difference": 0.025, "mean_absolute_difference_as_percent_of_the_mean_size": 3.2, "mean_absolute_difference_in_changes_between_members_as_percent_of_their_mean_size": 10.7}}}, {"quantity": "the largest rise on the whole way from the reactants to the products, any desorption included, in eV", "methods_and_checks": [{"for": ["Sn"], "about": "Plane-wave PAW DFT on slabs in VASP 6.6.1, with no zero-point terms. A learned potential proposed the structures, r²SCAN+rVV10 converged them, and any other method is a single point on those. This sort of step hasn't been checked against measurements. Where 17 of our saddles' energies from the gas were set against experiments, mostly for small molecules on silicon and metals, r²SCAN+rVV10 was off by 0.38 eV on average (70% of their mean size), and too low in 16. On the same structures the error was 0.30 eV (55%) in rev-vdW-DF2, 0.28 eV (51%) in RPBE. These checks, and any counts of repeated searches, are from calculations in our DFT code, another code. On our DFT code's structures for 81 cases, VASP's barriers and energies differed from that code's by a mean 0.016 eV in r²SCAN+rVV10 (1.4% of their mean size), by 0.009 eV or less in HSE06-D3(BJ) and RPBE (under 1%), and by 0.031 eV in rev-vdW-DF2 (3%). In the 38 quickest of 64 cases that were repeated whole, r²SCAN+rVV10's values differed by a median 0.013 eV (1%). But three of those searches ended with another path or site, and had values up to fourfold, or 1.5 eV, apart. RPBE has no dispersion term, so can put a state that dispersion binds, as it does a large adsorbed molecule, far too high. The methods' agreement is therefore also counted without it."}, {"for": ["Ti", "Zr"], "about": "Plane-wave PAW DFT on slabs in VASP 6.6.1, with no zero-point terms. A learned potential proposed the structures, r²SCAN+rVV10 converged them, and any other method is a single point on those. This sort of step hasn't been checked against measurements. Where 17 of our saddles' energies from the gas were set against experiments, mostly for small molecules on silicon and metals, r²SCAN+rVV10 was off by 0.38 eV on average (70% of their mean size), and too low in 16. On the same structures the error was 0.30 eV (55%) in rev-vdW-DF2, 0.28 eV (51%) in RPBE. These checks, and any counts of repeated searches, are from calculations in our DFT code, another code. On our DFT code's structures for 81 cases, VASP's barriers and energies differed from that code's by a mean 0.016 eV in r²SCAN+rVV10 (1.4% of their mean size), by 0.009 eV or less in HSE06-D3(BJ) and RPBE (under 1%), and by 0.031 eV in rev-vdW-DF2 (3%). In the 38 quickest of 64 cases that were repeated whole, r²SCAN+rVV10's values differed by a median 0.013 eV (1%). But three of those searches ended with another path or site, and had values up to fourfold, or 1.5 eV, apart. RPBE has no dispersion term, so can put a state that dispersion binds, as it does a large adsorbed molecule, far too high. The methods' agreement is therefore also counted without it. A value “on a cluster” is a hybrid's on the slab, corrected to the named method on a cluster that is cut from it, and so isn't independent of that hybrid's."}], "members": [{"member": "Sn", "note": "No path was found."}, {"member": "Ti", "r²SCAN+rVV10": 1.13, "HSE06-D3(BJ)": 1.17, "rev-vdW-DF2": 1.1, "RPBE": 2.26, "ωB97M-V on a cluster": 1.05}, {"member": "Zr", "r²SCAN+rVV10": 1.12, "HSE06-D3(BJ)": 1.18, "rev-vdW-DF2": 1.08, "RPBE": 1.83, "ωB97M-V on a cluster": 1.2}], "agreement": {"margin": 0.03, "all methods but RPBE and ωB97M-V on a cluster": {"on_each_member's_sign": {"agree": 2, "disagree": 0}, "on_each_pair's_order": {"agree": 0, "disagree": 0, "too_close_to_tell": 1}}, "all methods": {"on_each_member's_sign": {"agree": 2, "disagree": 0}, "on_each_pair's_order": {"agree": 0, "disagree": 1}}, "HSE06-D3(BJ) against r²SCAN+rVV10": {"on_each_member's_sign": {"agree": 2, "disagree": 0}, "on_each_pair's_order": {"agree": 0, "disagree": 0, "too_close_to_tell": 1}, "mean_difference": 0.05, "mean_absolute_difference_as_percent_of_the_mean_size": 4.4, "mean_absolute_difference_in_changes_between_members_as_percent_of_their_mean_size": null}, "rev-vdW-DF2 against r²SCAN+rVV10": {"on_each_member's_sign": {"agree": 2, "disagree": 0}, "on_each_pair's_order": {"agree": 0, "disagree": 0, "too_close_to_tell": 1}, "mean_difference": -0.035, "mean_absolute_difference_as_percent_of_the_mean_size": 3.1, "mean_absolute_difference_in_changes_between_members_as_percent_of_their_mean_size": null}, "RPBE against r²SCAN+rVV10": {"on_each_member's_sign": {"agree": 2, "disagree": 0}, "on_each_pair's_order": {"agree": 0, "disagree": 0, "too_close_to_tell": 1}, "mean_difference": 0.92, "mean_absolute_difference_as_percent_of_the_mean_size": 81.8, "mean_absolute_difference_in_changes_between_members_as_percent_of_their_mean_size": null}, "ωB97M-V on a cluster against r²SCAN+rVV10": {"on_each_member's_sign": {"agree": 2, "disagree": 0}, "on_each_pair's_order": {"agree": 0, "disagree": 0, "too_close_to_tell": 1}, "mean_difference": 0.0, "mean_absolute_difference_as_percent_of_the_mean_size": 7.1, "mean_absolute_difference_in_changes_between_members_as_percent_of_their_mean_size": null}}}, {"quantity": "the saddle's energy from the gas, in eV", "methods_and_checks": [{"for": ["Sn"], "about": "Plane-wave PAW DFT on slabs in VASP 6.6.1, with no zero-point terms. A learned potential proposed the structures, r²SCAN+rVV10 converged them, and any other method is a single point on those. This sort of step hasn't been checked against measurements. Where 17 of our saddles' energies from the gas were set against experiments, mostly for small molecules on silicon and metals, r²SCAN+rVV10 was off by 0.38 eV on average (70% of their mean size), and too low in 16. On the same structures the error was 0.30 eV (55%) in rev-vdW-DF2, 0.28 eV (51%) in RPBE. These checks, and any counts of repeated searches, are from calculations in our DFT code, another code. On our DFT code's structures for 81 cases, VASP's barriers and energies differed from that code's by a mean 0.016 eV in r²SCAN+rVV10 (1.4% of their mean size), by 0.009 eV or less in HSE06-D3(BJ) and RPBE (under 1%), and by 0.031 eV in rev-vdW-DF2 (3%). In the 38 quickest of 64 cases that were repeated whole, r²SCAN+rVV10's values differed by a median 0.013 eV (1%). But three of those searches ended with another path or site, and had values up to fourfold, or 1.5 eV, apart. RPBE has no dispersion term, so can put a state that dispersion binds, as it does a large adsorbed molecule, far too high. The methods' agreement is therefore also counted without it."}, {"for": ["Ti", "Zr"], "about": "Plane-wave PAW DFT on slabs in VASP 6.6.1, with no zero-point terms. A learned potential proposed the structures, r²SCAN+rVV10 converged them, and any other method is a single point on those. This sort of step hasn't been checked against measurements. Where 17 of our saddles' energies from the gas were set against experiments, mostly for small molecules on silicon and metals, r²SCAN+rVV10 was off by 0.38 eV on average (70% of their mean size), and too low in 16. On the same structures the error was 0.30 eV (55%) in rev-vdW-DF2, 0.28 eV (51%) in RPBE. These checks, and any counts of repeated searches, are from calculations in our DFT code, another code. On our DFT code's structures for 81 cases, VASP's barriers and energies differed from that code's by a mean 0.016 eV in r²SCAN+rVV10 (1.4% of their mean size), by 0.009 eV or less in HSE06-D3(BJ) and RPBE (under 1%), and by 0.031 eV in rev-vdW-DF2 (3%). In the 38 quickest of 64 cases that were repeated whole, r²SCAN+rVV10's values differed by a median 0.013 eV (1%). But three of those searches ended with another path or site, and had values up to fourfold, or 1.5 eV, apart. RPBE has no dispersion term, so can put a state that dispersion binds, as it does a large adsorbed molecule, far too high. The methods' agreement is therefore also counted without it. A value “on a cluster” is a hybrid's on the slab, corrected to the named method on a cluster that is cut from it, and so isn't independent of that hybrid's."}], "members": [{"member": "Sn", "note": "No path was found."}, {"member": "Ti", "r²SCAN+rVV10": 0.26, "HSE06-D3(BJ)": 0.19, "rev-vdW-DF2": 0.24, "RPBE": 2.26, "ωB97M-V on a cluster": 0.24}, {"member": "Zr", "r²SCAN+rVV10": -0.04, "HSE06-D3(BJ)": -0.14, "rev-vdW-DF2": -0.05, "RPBE": 1.83, "ωB97M-V on a cluster": -0.11}], "agreement": {"margin": 0.03, "all methods but RPBE and ωB97M-V on a cluster": {"on_each_member's_sign": {"agree": 2, "disagree": 0}, "on_each_pair's_order": {"agree": 1, "disagree": 0}}, "all methods": {"on_each_member's_sign": {"agree": 1, "disagree": 1}, "on_each_pair's_order": {"agree": 1, "disagree": 0}}, "HSE06-D3(BJ) against r²SCAN+rVV10": {"on_each_member's_sign": {"agree": 2, "disagree": 0}, "on_each_pair's_order": {"agree": 1, "disagree": 0}, "mean_difference": -0.085, "mean_absolute_difference_as_percent_of_the_mean_size": 56.7, "mean_absolute_difference_in_changes_between_members_as_percent_of_their_mean_size": 10.0}, "rev-vdW-DF2 against r²SCAN+rVV10": {"on_each_member's_sign": {"agree": 2, "disagree": 0}, "on_each_pair's_order": {"agree": 1, "disagree": 0}, "mean_difference": -0.015, "mean_absolute_difference_as_percent_of_the_mean_size": 10.0, "mean_absolute_difference_in_changes_between_members_as_percent_of_their_mean_size": 3.3}, "RPBE against r²SCAN+rVV10": {"on_each_member's_sign": {"agree": 1, "disagree": 1}, "on_each_pair's_order": {"agree": 1, "disagree": 0}, "mean_difference": 1.94, "mean_absolute_difference_as_percent_of_the_mean_size": 1290.0, "mean_absolute_difference_in_changes_between_members_as_percent_of_their_mean_size": 43.3}, "ωB97M-V on a cluster against r²SCAN+rVV10": {"on_each_member's_sign": {"agree": 2, "disagree": 0}, "on_each_pair's_order": {"agree": 1, "disagree": 0}, "mean_difference": -0.045, "mean_absolute_difference_as_percent_of_the_mean_size": 30.0, "mean_absolute_difference_in_changes_between_members_as_percent_of_their_mean_size": 16.7}}}, {"quantity": "the adsorption energy, in eV", "methods_and_checks": [{"for": ["Sn"], "about": "Plane-wave PAW DFT on slabs in VASP 6.6.1, with no zero-point terms. A learned potential proposed the structures, r²SCAN+rVV10 converged them, and any other method is a single point on those. This sort of step hasn't been checked against measurements. Where 17 of our saddles' energies from the gas were set against experiments, mostly for small molecules on silicon and metals, r²SCAN+rVV10 was off by 0.38 eV on average (70% of their mean size), and too low in 16. On the same structures the error was 0.30 eV (55%) in rev-vdW-DF2, 0.28 eV (51%) in RPBE. These checks, and any counts of repeated searches, are from calculations in our DFT code, another code. On our DFT code's structures for 81 cases, VASP's barriers and energies differed from that code's by a mean 0.016 eV in r²SCAN+rVV10 (1.4% of their mean size), by 0.009 eV or less in HSE06-D3(BJ) and RPBE (under 1%), and by 0.031 eV in rev-vdW-DF2 (3%). In the 38 quickest of 64 cases that were repeated whole, r²SCAN+rVV10's values differed by a median 0.013 eV (1%). But three of those searches ended with another path or site, and had values up to fourfold, or 1.5 eV, apart. RPBE has no dispersion term, so can put a state that dispersion binds, as it does a large adsorbed molecule, far too high. The methods' agreement is therefore also counted without it."}, {"for": ["Ti", "Zr"], "about": "Plane-wave PAW DFT on slabs in VASP 6.6.1, with no zero-point terms. A learned potential proposed the structures, r²SCAN+rVV10 converged them, and any other method is a single point on those. This sort of step hasn't been checked against measurements. Where 17 of our saddles' energies from the gas were set against experiments, mostly for small molecules on silicon and metals, r²SCAN+rVV10 was off by 0.38 eV on average (70% of their mean size), and too low in 16. On the same structures the error was 0.30 eV (55%) in rev-vdW-DF2, 0.28 eV (51%) in RPBE. These checks, and any counts of repeated searches, are from calculations in our DFT code, another code. On our DFT code's structures for 81 cases, VASP's barriers and energies differed from that code's by a mean 0.016 eV in r²SCAN+rVV10 (1.4% of their mean size), by 0.009 eV or less in HSE06-D3(BJ) and RPBE (under 1%), and by 0.031 eV in rev-vdW-DF2 (3%). In the 38 quickest of 64 cases that were repeated whole, r²SCAN+rVV10's values differed by a median 0.013 eV (1%). But three of those searches ended with another path or site, and had values up to fourfold, or 1.5 eV, apart. RPBE has no dispersion term, so can put a state that dispersion binds, as it does a large adsorbed molecule, far too high. The methods' agreement is therefore also counted without it. A value “on a cluster” is a hybrid's on the slab, corrected to the named method on a cluster that is cut from it, and so isn't independent of that hybrid's."}], "members": [{"member": "Sn", "r²SCAN+rVV10": -0.68, "HSE06-D3(BJ)": -0.8, "rev-vdW-DF2": -0.67, "RPBE": 0.6}, {"member": "Ti", "r²SCAN+rVV10": -0.67, "HSE06-D3(BJ)": -0.77, "rev-vdW-DF2": -0.66, "RPBE": 0.45, "ωB97M-V on a cluster": -0.73}, {"member": "Zr", "r²SCAN+rVV10": -0.7, "HSE06-D3(BJ)": -0.82, "rev-vdW-DF2": -0.69, "RPBE": 0.48, "ωB97M-V on a cluster": -0.78}], "agreement": {"margin": 0.03, "all methods but RPBE and ωB97M-V on a cluster": {"on_each_member's_sign": {"agree": 3, "disagree": 0}, "on_each_pair's_order": {"agree": 0, "disagree": 0, "too_close_to_tell": 3}}, "all methods": {"on_each_member's_sign": {"agree": 0, "disagree": 3}, "on_each_pair's_order": {"agree": 0, "disagree": 0, "too_close_to_tell": 3}}, "HSE06-D3(BJ) against r²SCAN+rVV10": {"on_each_member's_sign": {"agree": 3, "disagree": 0}, "on_each_pair's_order": {"agree": 0, "disagree": 0, "too_close_to_tell": 3}, "mean_difference": -0.113, "mean_absolute_difference_as_percent_of_the_mean_size": 16.6, "mean_absolute_difference_in_changes_between_members_as_percent_of_their_mean_size": null}, "rev-vdW-DF2 against r²SCAN+rVV10": {"on_each_member's_sign": {"agree": 3, "disagree": 0}, "on_each_pair's_order": {"agree": 0, "disagree": 0, "too_close_to_tell": 3}, "mean_difference": 0.01, "mean_absolute_difference_as_percent_of_the_mean_size": 1.5, "mean_absolute_difference_in_changes_between_members_as_percent_of_their_mean_size": null}, "RPBE against r²SCAN+rVV10": {"on_each_member's_sign": {"agree": 0, "disagree": 3}, "on_each_pair's_order": {"agree": 0, "disagree": 0, "too_close_to_tell": 3}, "mean_difference": 1.19, "mean_absolute_difference_as_percent_of_the_mean_size": 174.6, "mean_absolute_difference_in_changes_between_members_as_percent_of_their_mean_size": null}, "ωB97M-V on a cluster against r²SCAN+rVV10": {"on_each_member's_sign": {"agree": 2, "disagree": 0}, "on_each_pair's_order": {"agree": 0, "disagree": 0, "too_close_to_tell": 1}, "mean_difference": -0.07, "mean_absolute_difference_as_percent_of_the_mean_size": 10.2, "mean_absolute_difference_in_changes_between_members_as_percent_of_their_mean_size": null}}}, {"quantity": "the reaction energy, in eV", "methods_and_checks": [{"for": ["Sn"], "about": "Plane-wave PAW DFT on slabs in VASP 6.6.1, with no zero-point terms. A learned potential proposed the structures, r²SCAN+rVV10 converged them, and any other method is a single point on those. This sort of step hasn't been checked against measurements. Where 17 of our saddles' energies from the gas were set against experiments, mostly for small molecules on silicon and metals, r²SCAN+rVV10 was off by 0.38 eV on average (70% of their mean size), and too low in 16. On the same structures the error was 0.30 eV (55%) in rev-vdW-DF2, 0.28 eV (51%) in RPBE. These checks, and any counts of repeated searches, are from calculations in our DFT code, another code. On our DFT code's structures for 81 cases, VASP's barriers and energies differed from that code's by a mean 0.016 eV in r²SCAN+rVV10 (1.4% of their mean size), by 0.009 eV or less in HSE06-D3(BJ) and RPBE (under 1%), and by 0.031 eV in rev-vdW-DF2 (3%). In the 38 quickest of 64 cases that were repeated whole, r²SCAN+rVV10's values differed by a median 0.013 eV (1%). But three of those searches ended with another path or site, and had values up to fourfold, or 1.5 eV, apart. RPBE has no dispersion term, so can put a state that dispersion binds, as it does a large adsorbed molecule, far too high. The methods' agreement is therefore also counted without it."}, {"for": ["Ti", "Zr"], "about": "Plane-wave PAW DFT on slabs in VASP 6.6.1, with no zero-point terms. A learned potential proposed the structures, r²SCAN+rVV10 converged them, and any other method is a single point on those. This sort of step hasn't been checked against measurements. Where 17 of our saddles' energies from the gas were set against experiments, mostly for small molecules on silicon and metals, r²SCAN+rVV10 was off by 0.38 eV on average (70% of their mean size), and too low in 16. On the same structures the error was 0.30 eV (55%) in rev-vdW-DF2, 0.28 eV (51%) in RPBE. These checks, and any counts of repeated searches, are from calculations in our DFT code, another code. On our DFT code's structures for 81 cases, VASP's barriers and energies differed from that code's by a mean 0.016 eV in r²SCAN+rVV10 (1.4% of their mean size), by 0.009 eV or less in HSE06-D3(BJ) and RPBE (under 1%), and by 0.031 eV in rev-vdW-DF2 (3%). In the 38 quickest of 64 cases that were repeated whole, r²SCAN+rVV10's values differed by a median 0.013 eV (1%). But three of those searches ended with another path or site, and had values up to fourfold, or 1.5 eV, apart. RPBE has no dispersion term, so can put a state that dispersion binds, as it does a large adsorbed molecule, far too high. The methods' agreement is therefore also counted without it. A value “on a cluster” is a hybrid's on the slab, corrected to the named method on a cluster that is cut from it, and so isn't independent of that hybrid's."}], "members": [{"member": "Sn", "r²SCAN+rVV10": -0.57, "HSE06-D3(BJ)": -0.64, "rev-vdW-DF2": -0.61, "RPBE": -0.32}, {"member": "Ti", "r²SCAN+rVV10": 0.47, "HSE06-D3(BJ)": 0.4, "rev-vdW-DF2": 0.44, "RPBE": 0.74, "ωB97M-V on a cluster": 0.32}, {"member": "Zr", "r²SCAN+rVV10": 0.42, "HSE06-D3(BJ)": 0.36, "rev-vdW-DF2": 0.4, "RPBE": 0.73, "ωB97M-V on a cluster": 0.3}], "agreement": {"margin": 0.03, "all methods but RPBE and ωB97M-V on a cluster": {"on_each_member's_sign": {"agree": 3, "disagree": 0}, "on_each_pair's_order": {"agree": 3, "disagree": 0}}, "all methods": {"on_each_member's_sign": {"agree": 3, "disagree": 0}, "on_each_pair's_order": {"agree": 2, "disagree": 0, "too_close_to_tell": 1}}, "HSE06-D3(BJ) against r²SCAN+rVV10": {"on_each_member's_sign": {"agree": 3, "disagree": 0}, "on_each_pair's_order": {"agree": 3, "disagree": 0}, "mean_difference": -0.0667, "mean_absolute_difference_as_percent_of_the_mean_size": 13.7, "mean_absolute_difference_in_changes_between_members_as_percent_of_their_mean_size": 1.0}, "rev-vdW-DF2 against r²SCAN+rVV10": {"on_each_member's_sign": {"agree": 3, "disagree": 0}, "on_each_pair's_order": {"agree": 3, "disagree": 0}, "mean_difference": -0.03, "mean_absolute_difference_as_percent_of_the_mean_size": 6.2, "mean_absolute_difference_in_changes_between_members_as_percent_of_their_mean_size": 1.9}, "RPBE against r²SCAN+rVV10": {"on_each_member's_sign": {"agree": 3, "disagree": 0}, "on_each_pair's_order": {"agree": 2, "disagree": 0, "too_close_to_tell": 1}, "mean_difference": 0.277, "mean_absolute_difference_as_percent_of_the_mean_size": 56.8, "mean_absolute_difference_in_changes_between_members_as_percent_of_their_mean_size": 5.8}, "ωB97M-V on a cluster against r²SCAN+rVV10": {"on_each_member's_sign": {"agree": 2, "disagree": 0}, "on_each_pair's_order": {"agree": 0, "disagree": 0, "too_close_to_tell": 1}, "mean_difference": -0.135, "mean_absolute_difference_as_percent_of_the_mean_size": 30.3, "mean_absolute_difference_in_changes_between_members_as_percent_of_their_mean_size": 60.0}}}]}